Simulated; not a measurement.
{"material": "amorphous SiO₂/largely crystalline HfO₂ with an oxide layer of 75% Sr and 25% Te", "family": "dipole layers between amorphous silica and largely crystalline hafnia", "design": {"dopant": "Te", "codopant": "Sr", "share": 75}, "added_cations_1e14_per_cm2": {"Sr": 5.44, "Te": 1.81}, "method": "Learned potentials made this structure. NEP89 quenched the two films, and PET-MAD relaxed them, and then, with every mass set to 25 u, melted the middle of the stack at 5000 K, held it at 3200 K for 4.5 ps, cooled it to 1400 K in 9 ps and then to 100 K, and relaxed it. r²SCAN at 500 eV (PAW, Γ point, dipole correction) then relaxed it for up to 12 steps, towards 0.12 eV/Å. Atoms tagged 0 stayed where the potentials put them, and those tagged 2 moved as one body. The undoped stacks' and crystalline oxides' values were calculated beforehand in the DFT code, with the same PAW files. A threshold shift is the vacuum step of a blank, which is the same stack with a layer of HfO₂, less this stack's.", "check_against_measurements": "This method missed its check: for six elements, differences between mean shifts were 0.32 V off, where 0.25 was allowed and predicting no change gives 0.44. That supports a large change's direction, and not its size. The other quantities are unchecked. Measured with Sr alone, in other stacks: the most negative of five caps of unknown dose (Kirsch et al., Applied Physics Letters, 2008), whose shifts were 0.25 to 0.6 V in size (Sivasubramani et al., VLSI Symposium 2007). No measured shift was compared for Te.", "limits": "There is no silicon channel, gate metal or fixed charge, and the layer was put at the interface by hand. The potentials have no explicit long-range electrostatics. PET-MAD's energies favour large dipoles more than r²SCAN's do, so it probably exaggerates differences between layers. The slab's free faces can set its gap. The melt's height is fixed by an assumed volume for each oxide, which the added thickness mostly repeats.", "note": "This is one small glass. Its step scatters from glass to glass by 0.6 to 1.2 V, depending on the layer, so only the mean of many is a prediction. A state's shares are as the DFT code divides it among the atoms, and another division would give other shares.", "zero_of_the_shifts": "The blank only adds HfO₂ to HfO₂, which should shift nothing, yet its vacuum step lies 0.26 ± 0.05 V from that of the stack with no layer, for an unknown cause. So the zero of these shifts is unsure by about that much, and those from the blank were mostly more negative than the measured ones.", "threshold_shift_of_all_cells_V": {"mean": -1.175, "standard_error": 0.09, "cells": 128, "mean_from_the_stack_with_no_layer": -0.911}, "r2SCAN": {"vacuum_step_hafnia_less_silica_eV": -0.403, "slab_gap_eV": 3.488, "highest_filled_state_shares": {"O": 0.94, "Si": 0.0, "Hf": 0.05, "Sr": 0.0, "Te": 0.0}, "lowest_empty_state_shares": {"O": 0.45, "Si": 0.03, "Hf": 0.03, "Sr": 0.04, "Te": 0.46}, "threshold_shift_V": -1.437, "largest_force_left_eV_per_angstrom": 0.072, "dopants": {"Sr": {"effective_coordination_number": 5.65, "oxygen_bond_angstrom": 2.567, "share_of_its_oxygens_on_Si": 0.42, "share_of_its_oxygens_on_Hf": 0.62}, "Te": {"effective_coordination_number": 2.95, "oxygen_bond_angstrom": 1.873, "share_of_its_oxygens_on_Si": 0.17, "share_of_its_oxygens_on_Hf": 0.33}}, "Si_O_Si_bridges": 43, "oxygens_on_one_Si": 10, "O_O_bonds": 0}, "structure_from_the_learned_potentials": {"cell_angstrom": [10.5, 10.5, 30.0], "elements": "O Si O Si O O Si Si O Si O Si O O O O Si O O O O Si Si O O O Si O O O O O Si O O O O Si O O O O Si O O Si Si Si O O O Si O O Si O O O O O O Si Si O O O O O Si Si Si Si O Hf O O Hf O O O Hf Hf O O O Hf O Hf O Hf O O Hf O O O O Hf O O O O O Hf Hf O O Hf Hf O O Hf Hf O Hf O O Hf O O O O O O O O Hf O Hf O Hf O O O O O O Hf O O O Hf Hf Hf O Sr Sr O O Sr O O Sr O O Sr Te O O Sr Te O", "tags": "001110000111110001010111100110010101011101101011111100110110000000000011112222222112121111212222121111112121222222222121111222211122121211112111111111111111111111", "positions_angstrom": [[10.264, 2.8, 5.706], [2.263, 7.018, 7.25], [5.07, 5.177, 12.237], [5.094, 8.63, 11.812], [4.563, 7.914, 10.436], [3.798, 2.827, 8.495], [10.419, 5.594, 7.746], [8.931, 3.667, 6.214], [3.517, 6.931, 6.247], [6.363, 6.04, 11.778], [4.92, 1.602, 10.425], [3.535, 2.31, 10.018], [10.032, 6.113, 13.6], [2.441, 1.096, 10.229], [2.628, 7.058, 8.83], [5.298, 7.05, 8.071], [6.586, 6.3, 8.663], [6.334, 7.621, 12.196], [7.691, 7.498, 8.728], [9.344, 6.596, 10.839], [1.378, 5.684, 7.067], [9.508, 9.627, 11.532], [2.427, 7.9, 16.617], [9.325, 0.53, 15.428], [0.461, 10.335, 11.426], [4.754, 1.205, 6.554], [3.985, 2.627, 6.891], [5.91, 9.94, 11.267], [7.518, 2.713, 12.202], [5.816, 10.239, 8.524], [1.142, 0.468, 6.336], [7.353, 1.164, 9.918], [9.658, 3.0, 8.776], [6.126, 2.908, 18.773], [2.437, 2.69, 6.342], [2.762, 4.671, 13.425], [10.167, 6.987, 8.522], [9.115, 6.648, 12.444], [3.284, 3.587, 10.979], [4.086, 8.76, 12.997], [7.506, 3.908, 5.428], [2.206, 8.785, 10.75], [5.935, 0.425, 9.986], [3.308, 9.922, 7.646], [9.375, 2.505, 10.301], [5.055, 7.336, 6.484], [1.584, 10.214, 10.246], [9.079, 7.538, 9.544], [6.474, 5.747, 10.181], [2.87, 6.589, 15.787], [9.182, 9.068, 10.057], [3.439, 4.854, 12.024], [1.452, 8.335, 6.742], [1.031, 9.946, 8.742], [3.035, 7.462, 10.301], [1.241, 7.642, 17.78], [5.306, 8.948, 6.26], [2.763, 6.221, 11.324], [7.749, 5.711, 12.575], [5.923, 6.235, 5.618], [10.247, 4.506, 8.928], [1.723, 9.815, 7.321], [6.281, 4.722, 6.189], [6.855, 5.044, 7.679], [4.933, 3.802, 6.261], [8.547, 2.899, 7.597], [9.44, 5.187, 6.524], [0.447, 2.175, 8.191], [0.943, 2.064, 6.621], [4.836, 10.209, 7.218], [10.221, 7.03, 17.709], [8.224, 1.727, 11.133], [9.482, 3.153, 18.866], [8.496, 5.39, 15.377], [0.726, 6.449, 24.508], [0.72, 8.891, 24.57], [9.475, 2.503, 24.147], [2.471, 6.498, 22.55], [4.221, 6.448, 24.507], [2.472, 1.251, 22.566], [2.471, 7.744, 24.139], [4.149, 4.069, 19.01], [9.226, 8.172, 18.328], [9.472, 9.223, 22.757], [7.822, 4.691, 17.141], [5.974, 2.503, 24.148], [4.292, 0.069, 20.897], [5.984, 1.563, 20.413], [6.128, 8.171, 18.819], [2.424, 6.715, 20.494], [5.969, 6.502, 22.549], [5.876, 5.458, 18.979], [0.724, 5.086, 23.032], [2.472, 3.969, 22.75], [7.723, 8.891, 24.572], [0.723, 3.648, 24.566], [9.986, 5.823, 18.822], [9.472, 7.747, 24.14], [7.73, 0.1, 20.916], [1.742, 8.969, 15.636], [4.073, 7.898, 20.328], [7.731, 2.656, 20.672], [9.044, 0.446, 18.679], [9.59, 6.927, 20.56], [4.222, 10.337, 23.048], [7.839, 7.962, 20.674], [9.475, 6.499, 22.553], [0.761, 4.059, 19.383], [7.724, 10.339, 23.05], [5.974, 3.973, 22.753], [7.724, 1.206, 24.525], [2.473, 2.501, 24.148], [0.722, 10.338, 23.048], [9.476, 3.969, 22.748], [7.726, 5.085, 23.029], [0.726, 1.204, 24.524], [4.22, 8.889, 24.568], [9.474, 1.503, 20.418], [4.224, 1.203, 24.523], [4.2, 2.56, 20.464], [4.226, 5.398, 20.915], [7.35, 6.97, 15.249], [2.688, 0.083, 18.828], [5.974, 9.227, 22.76], [7.726, 3.648, 24.562], [5.973, 1.255, 22.566], [5.972, 7.745, 24.139], [0.791, 7.871, 20.532], [7.746, 9.42, 19.244], [2.275, 2.849, 18.789], [4.222, 5.085, 23.031], [2.471, 9.224, 22.757], [7.794, 5.431, 20.79], [9.473, 1.25, 22.567], [0.689, 5.339, 20.978], [7.721, 6.45, 24.503], [0.658, 0.222, 20.88], [2.408, 1.358, 20.379], [4.256, 4.219, 17.079], [3.749, 8.384, 17.44], [4.222, 3.646, 24.564], [7.641, 4.192, 19.167], [4.36, 9.474, 19.068], [5.941, 6.81, 20.418], [6.87, 3.898, 14.725], [2.328, 4.228, 15.773], [7.531, 9.242, 14.344], [2.421, 5.381, 18.988], [0.7, 2.664, 20.773], [5.392, 6.372, 16.716], [9.205, 8.408, 12.617], [6.055, 0.193, 18.836], [0.706, 10.424, 17.344], [8.617, 0.395, 12.031], [9.543, 3.4, 15.264], [2.031, 7.495, 13.67], [6.128, 2.645, 13.597], [10.008, 6.378, 16.276], [1.297, 1.862, 15.711], [7.708, 2.127, 16.749], [10.362, 1.856, 14.536], [6.627, 1.13, 14.565]]}, "structure_after_r2SCAN": {"cell_angstrom": [10.5, 10.5, 30.0], "elements": "O Si O Si O O Si Si O Si O Si O O O O Si O O O O Si Si O O O Si O O O O O Si O O O O Si O O O O Si O O Si Si Si O O O Si O O Si O O O O O O Si Si O O O O O Si Si Si Si O Hf O O Hf O O O Hf Hf O O O Hf O Hf O Hf O O Hf O O O O Hf O O O O O Hf Hf O O Hf Hf O O Hf Hf O Hf O O Hf O O O O O O O O Hf O Hf O Hf O O O O O O Hf O O O Hf Hf Hf O Sr Sr O O Sr O O Sr O O Sr Te O O Sr Te O", "tags": "001110000111110001010111100110010101011101101011111100110110000000000011112222222112121111212222121111112121222222222121111222211122121211112111111111111111111111", "positions_angstrom": [[10.264, 2.8, 5.706], [2.263, 7.018, 7.25], [5.182, 5.035, 12.261], [5.13, 8.714, 11.738], [4.559, 8.134, 10.3], [3.798, 2.827, 8.495], [10.419, 5.594, 7.746], [8.931, 3.667, 6.214], [3.517, 6.931, 6.247], [6.382, 6.013, 11.768], [4.892, 1.535, 10.427], [3.542, 2.295, 10.025], [10.23, 6.233, 13.389], [2.426, 1.1, 10.218], [2.628, 7.058, 8.83], [5.298, 7.05, 8.071], [6.586, 6.3, 8.663], [6.181, 7.553, 12.168], [7.691, 7.498, 8.728], [9.349, 6.7, 10.81], [1.378, 5.684, 7.067], [9.477, 9.708, 11.476], [3.202, 8.364, 16.396], [10.289, 1.024, 15.299], [0.445, 10.381, 11.396], [4.754, 1.205, 6.554], [3.985, 2.627, 6.891], [6.1, 9.925, 11.22], [7.559, 2.804, 12.218], [5.816, 10.239, 8.524], [1.142, 0.468, 6.336], [7.34, 1.285, 9.908], [9.658, 3.0, 8.776], [6.97, 3.446, 18.68], [2.437, 2.69, 6.342], [2.836, 4.751, 13.43], [10.167, 6.987, 8.522], [9.124, 6.781, 12.404], [3.302, 3.574, 10.994], [4.035, 8.955, 12.812], [7.506, 3.908, 5.428], [2.124, 8.743, 10.746], [5.979, 0.438, 9.98], [3.308, 9.922, 7.646], [9.4, 2.539, 10.304], [5.055, 7.336, 6.484], [1.585, 10.208, 10.249], [9.086, 7.604, 9.512], [6.454, 5.728, 10.164], [3.631, 7.003, 15.642], [9.146, 9.149, 10.001], [3.539, 4.846, 12.024], [1.452, 8.335, 6.742], [1.031, 9.946, 8.742], [3.088, 7.516, 10.278], [2.041, 8.126, 17.596], [5.306, 8.948, 6.26], [2.984, 6.251, 11.303], [7.801, 5.806, 12.54], [5.923, 6.235, 5.618], [10.247, 4.506, 8.928], [1.723, 9.815, 7.321], [6.281, 4.722, 6.189], [6.855, 5.044, 7.679], [4.933, 3.802, 6.261], [8.547, 2.899, 7.597], [9.44, 5.187, 6.524], [0.447, 2.175, 8.191], [0.943, 2.064, 6.621], [4.836, 10.209, 7.218], [10.999, 7.591, 17.401], [8.226, 1.806, 11.139], [10.376, 3.702, 18.757], [9.294, 5.698, 15.293], [1.624, 7.003, 24.328], [1.618, 9.445, 24.389], [10.373, 3.057, 23.967], [3.369, 7.052, 22.369], [5.119, 7.002, 24.326], [3.37, 1.805, 22.385], [3.369, 8.298, 23.958], [5.055, 4.586, 18.872], [9.966, 8.849, 17.632], [10.37, 9.777, 22.576], [8.729, 5.067, 17.081], [6.872, 3.057, 23.967], [5.216, 0.586, 20.678], [6.862, 2.068, 20.247], [6.99, 8.717, 18.589], [3.317, 7.266, 20.304], [6.867, 7.056, 22.368], [6.768, 6.007, 18.799], [1.622, 5.64, 22.851], [3.37, 4.523, 22.57], [8.621, 9.445, 24.391], [1.621, 4.202, 24.386], [10.75, 6.482, 18.614], [10.37, 8.301, 23.96], [8.61, 0.62, 20.709], [2.389, 9.344, 15.419], [4.946, 8.44, 20.078], [8.62, 3.176, 20.528], [9.948, 1.008, 18.5], [10.522, 7.462, 20.423], [5.12, 10.891, 22.867], [8.806, 8.504, 20.337], [10.373, 7.053, 22.372], [1.64, 4.608, 19.217], [8.622, 10.893, 22.87], [6.872, 4.527, 22.572], [8.622, 1.76, 24.344], [3.371, 3.055, 23.967], [1.62, 10.892, 22.868], [10.374, 4.523, 22.568], [8.624, 5.639, 22.849], [1.624, 1.758, 24.344], [5.119, 9.443, 24.388], [10.381, 2.05, 20.259], [5.122, 1.757, 24.343], [5.063, 3.092, 20.324], [5.122, 5.958, 20.72], [8.12, 7.26, 15.161], [3.591, 0.66, 18.63], [6.872, 9.781, 22.58], [8.624, 4.202, 24.382], [6.871, 1.809, 22.385], [6.87, 8.299, 23.958], [1.686, 8.441, 20.317], [8.627, 9.979, 18.988], [3.148, 3.405, 18.592], [5.12, 5.639, 22.85], [3.37, 9.778, 22.576], [8.658, 5.997, 20.654], [10.371, 1.804, 22.386], [1.567, 5.906, 20.782], [8.619, 7.004, 24.322], [1.551, 0.775, 20.686], [3.298, 1.908, 20.195], [5.151, 4.7, 16.936], [4.523, 8.94, 17.187], [5.12, 4.2, 24.383], [8.502, 4.713, 19.074], [5.234, 10.019, 18.826], [6.832, 7.359, 20.215], [7.804, 4.03, 14.756], [3.089, 4.601, 15.868], [8.691, 9.608, 14.844], [3.306, 5.928, 18.802], [1.622, 3.229, 20.609], [6.12, 6.893, 16.538], [9.208, 8.514, 12.585], [6.958, 0.742, 18.596], [1.594, 10.868, 17.185], [8.636, 0.483, 12.014], [10.56, 3.829, 15.266], [2.236, 7.583, 13.654], [6.686, 2.804, 13.965], [10.88, 6.806, 15.998], [2.262, 2.24, 15.543], [8.731, 2.543, 16.751], [11.324, 2.342, 14.397], [7.381, 1.317, 14.82]]}, "run_times": ["melt and quench of 2 cells with the learned potential PET-MAD, 64 runs (162 atoms): 2,706 to 5,179 s each on 4 vCPUs (AMD EPYC, Intel Xeon).", "r²SCAN relaxation, 128 runs (162 atoms): 121 to 1,333 s each on 16 vCPUs (AMD EPYC, Intel Xeon).", "HSE06 single point, 4 runs (162 atoms): 609 to 1,243 s each on 16 vCPUs (AMD EPYC, Intel Xeon)."]}